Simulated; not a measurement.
{"formula": "NaPb2ScO6", "space_group": "R3", "property": "refractive index and optical absorption", "method": {"name": "r²SCAN by independent particles, moved to HSE06's gap, without excitons, local fields, phonons or spin–orbit coupling", "program": "dft", "known_error": "In our tests on 54 crystals with direct gaps over 1.2 eV, it missed the refractive index measured below the gap by 3% on average, while Abbe numbers were about a quarter too high, and absorption near the edge was often only half the measured."}, "notes": ["If p, d or f levels of Pb form a band edge, spin–orbit coupling mixes them, which can brighten a weak or forbidden transition, though not one that parity forbids, and can shrink the spread between polarisations.", "The onsets share the error of HSE06's gap. In our tests on 150 semiconductors to which it gave 1 to 4 eV, HSE06 missed the measured gap by 0.3 eV on average, and was up to about 1 eV too narrow in ionic ones.", "The remaining notes are on the crystal's structure and ground state.", "The gap in r²SCAN is typically 20 to 30% too narrow, by our tests."], "caution": "Some of these results are doubtful; see the notes after them.", "structure": {"cell": {"a": 5.586, "c": 14.742}, "sites": [["Na", "3a", 0, 0, 0], ["Pb", "3a", 0, 0, 0.2184], ["Pb", "3a", 0, 0, 0.7211], ["Sc", "3a", 0, 0, 0.5104], ["O", "9b", 0.0024, 0.3141, 0.1195], ["O", "9b", 0.0682, 0.6932, 0.2784]], "relaxed_in": "r²SCAN", "starting_structure": "a calculated one from the Alexandria database"}, "values": {"refractive_index_at_long_wavelengths": 2.29, "electronic_permittivity": 5.27, "refractive_index_at_589_nm": 2.6, "refractive_index_at_589_nm_by_polarisation": {"across c": 2.64, "along c": 2.53}, "birefringence_at_long_wavelengths": 0.064, "birefringence_at_589_nm": 0.116, "abbe_number": null, "onset_of_direct_absorption_at_1_per_μm_eV": 2.08, "onset_above_band_gap_eV": 0.07, "onset_of_direct_absorption_at_10_per_μm_eV": 2.67, "direct_absorption_at_589_nm_per_μm": 1.3, "efficiency_of_an_ideal_solar_cell_0.5_μm_thick_by_direct_absorption_percent": 19.8}, "ground_state": {"method": "r²SCAN", "program": "dft", "energy_above_hull_meV_per_atom": 32, "magnetic_order": "none"}, "notes_on_the_results": {"notes": ["Every transition is moved up by 0.62 eV, which makes the least direct gap 2.04 eV, as in HSE06. The band gap in HSE06 is 2.01 eV, and without phonons nothing is absorbed between the two.", "The transition across r²SCAN's least direct gap, at Γ, is weak: its Kane energy 2|p|²/m is 0.78 eV, as a mean over polarisations (1.2 across c and 0.00 along c). That is summed over the 2 transitions within about 0.03 eV of the lowest. The first transition at that point whose mean Kane energy is 1 eV or more lies 0.28 eV higher.", "Some polarisation reaches 1 per μm at 2.06 eV, and at 2.30 eV all of them do, a spread of 0.24 eV. By axis, it is first reached at 2.06 eV across c and 2.30 eV along c.", "Up to 9 eV, the mean ε₂, smoothed by 0.1 eV, has peaks of 5.4 at 4.9 eV and 4.1 at 7.4 eV.", "Light of 589 nm lies above the direct gap, so the index there is the real part of a complex one, which we haven't tested and which can change fast with the wavelength. The mean index rises by 0.1976 from 656 to 486 nm, for an Abbe number of 8.1, which doesn't count, since the crystal absorbs at or near those wavelengths.", "Sunlight (AM1.5G) offers 14.4 mA/cm² above the band gap of 2.01 eV, of which a film 500 nm thick on a mirror, with no reflection at its front, absorbs 12.6. With only the radiative loss of a perfect absorber with that gap, a film's efficiency would be 19.8%."]}, "run_times": {"this_property": ["HSE06 single point with band energies (10 atoms, 5×5×5 k-mesh, bands at 5 k-points): 20 s on 16 vCPUs (AMD EPYC).", "r²SCAN single point with independent-particle optics (10 atoms, 5×5×5 k-mesh, 77 bands, k·p interpolation between the k-points): 37 s on 4 vCPUs (Intel Xeon).", "r²SCAN single point with independent-particle optics (10 atoms, 5×5×5 k-mesh, 1 k-point for the optics, 19 empty bands): 14 s on 4 vCPUs (Intel Xeon).", "Together these used 8.7 vCPU-minutes."]}}